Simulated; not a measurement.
{"formula": "BaSi7P10", "space_group": "P1", "property": "point defect", "of": {"defect": "Si vacancy", "site": ["Si", "1a", 0.4861, 0.6427, 0.5236]}, "method": {"name": "r²SCAN supercell at one k-point, searched from several starting structures in PBEsol, corrected for its size, and set against HSE06's band edges", "program": "VASP 6.6.1, with our DFT code for the band edges and the permittivity, and pydefect 0.10.1 for the correction", "known_error": "This sort of defect wasn't checked systematically, but donors' levels deeper than 0.1 eV were 0.4 eV from measured ones on average, and anion vacancies' 0.6 eV; formation energies were 0.5 eV off for Schottky and Frenkel pairs, nearly all in halides, and a like calculation of neutral oxygen vacancies was 0.8 eV off."}, "caution": "Some of these results are doubtful; see the notes after them.", "structure": {"cell": {"a": 6.218, "b": 8.157, "c": 8.203, "alpha": 106.8, "beta": 98.75, "gamma": 105.32}, "sites": [["Ba", "1a", -0.002, 0.0011, 0.0004], ["Si", "1a", 0.0407, 0.825, 0.4482], ["Si", "1a", 0.2354, 0.586, 0.0878], ["Si", "1a", 0.4145, 0.2986, 0.7394], ["Si", "1a", 0.4861, 0.6427, 0.5236], ["Si", "1a", 0.5692, 0.0114, 0.3634], ["Si", "1a", 0.6651, 0.3833, 0.1722], ["Si", "1a", 0.9463, 0.4645, 0.6196], ["P", "1a", 0.1008, 0.3566, 0.8182], ["P", "1a", 0.2087, 0.7265, 0.6459], ["P", "1a", 0.2784, 0.092, 0.4575], ["P", "1a", 0.3527, 0.4327, 0.2535], ["P", "1a", 0.4493, 0.8453, 0.0837], ["P", "1a", 0.5436, 0.1678, 0.9136], ["P", "1a", 0.6659, 0.554, 0.7262], ["P", "1a", 0.7554, 0.9069, 0.5576], ["P", "1a", 0.8352, 0.255, 0.3486], ["P", "1a", 0.9178, 0.6393, 0.1659]], "relaxed_in": "r²SCAN", "starting_structure": "a calculated one from the Open Quantum Materials Database"}, "values": {"host_band_gap_eV": 1.38, "stable_charges": [2, 0, -2], "further_charges_may_be_stable": true, "transition_levels": [{"charges": "+2/0", "above_valence_band_eV": 0.12, "below_conduction_band_eV": 1.26}, {"charges": "0/-2", "above_valence_band_eV": 1.11, "below_conduction_band_eV": 0.27}], "formation_energy_with_fermi_level_at_valence_band_top_eV": {"+2": 1.24, "+1": 2.02, "0": 1.48, "-1": 2.85, "-2": 3.7, "-3": 5.95}, "formation_energy_with_fermi_level_in_mid_gap_eV": 1.48, "growth_for_these_energies": {"favours_the_defect": "most", "chemical_potentials_from_elements_at_0_K_eV": {"Si": -0.41}, "in_equilibrium_with": ["solid BaP₁₀ from the Materials Project"]}, "opposite_growth": {"chemical_potentials_from_elements_at_0_K_eV": {"Si": 0.0}, "in_equilibrium_with": ["elemental Si"], "adds_to_formation_energy_eV": 0.41}, "capture_of_a_carrier": {"charge_before": -2, "captures": "hole", "zero_phonon_line_eV": 0.85, "relaxation_energy_eV": 0.2, "mean_phonon_energy_meV": 35, "huang_rhys_factor": 5.8, "classical_barrier_to_nonradiative_capture_eV": 0.52, "emission_peak_if_radiative_eV": 0.65, "emission_width_at_300_K_eV": 0.26}}, "ground_state": {"method": "r²SCAN", "program": "our DFT code", "energy_above_hull_meV_per_atom": 0, "magnetic_order": "none"}, "notes_on_the_results": {"notes": ["Charges from +2 to −4 were calculated, in a supercell of 54 atoms whose images lie 9.6 Å apart. There, at one mean-value k-point, away from Γ, VASP relaxed 60 defect structures with PBEsol, and then, with r²SCAN, the best at each charge that the defect held. A relaxation stops, often at its first step in the second functional, once it is predicted to gain under 4 meV more in the first or 8 meV in the second, and that gain is counted. One that runs out of steps may have up to 50 meV left. The size correction (after Kumagai and Oba) uses a static permittivity of 13.2 to 14.4 by axis. Of three sites it is on the one that is lowest at a charge of −4, by 0.38 and 0.60 eV in PBEsol. Its other charges were started only there, and on another site its levels may differ. Of the seven sites that Si has, only three were calculated.", "Aligned by the mean electrostatic potential, HSE06's valence-band top lies 0.29 eV below r²SCAN's, and its conduction-band bottom 0.09 eV above r²SCAN's, whose gap is 1.00 eV with the supercell's settings. Unless it is said below, a deep level stays put while those edges move, so its depth changes by that edge's shift.", "The level (+2/0) takes more than one electron at once (negative U), and there the charge +1 lies 0.66 eV higher. The level (0/−2) takes more than one electron at once (negative U), and there the charge −1 lies 0.26 eV higher.", "At a charge of −2, one P atom nearby moves 1.0 Å towards the site, and then has 1 P at 2.24 Å and 2 Si at 2.29 to 2.36 Å, while one other P atom moves 0.6 Å towards the site. At a charge of 0, one P atom nearby moves 2.3 Å, into the empty site, and then has 3 P at 2.19 to 2.22 Å. At a charge of +2, one P atom nearby moves 2.0 Å, into the empty site, and then has 3 P at 2.24 to 2.28 Å.", "At a charge of −2 the defect can capture a hole from the valence-band top, which frees 0.85 eV. The atoms then move, by 2.7 amu^½ Å in mass-weighted distance, and give 0.20 eV to phonons, so the emission peaks at 0.65 eV. Of that relaxation, 0.06 eV is the correction for the cell's size, mostly for the ions' polarisation beyond it. The motion and its forces are only those within the cell. By the forces that set off that motion, the phonons' mean energy is 35 meV, and so the Huang–Rhys factor is 5.8. That makes the band 0.20 eV wide at half its height in the cold, and 0.26 eV at 300 K. The two states' parabolas cross 0.52 eV up, which is the classical barrier to capture without light. Any error in HSE06's gap passes into these energies. This capture is at the level (−1/−2), 0.85 eV above the valence-band top and 0.53 eV below the conduction-band bottom. That isn't among the levels above, since the state at a charge of −1 misses being stable by 0.26 eV where it comes nearest. In that state, with one unpaired electron and 51% of the atoms' spin on two P, one P atom nearby moves 1.2 Å towards the site, and then has 2 P at 2.23 to 2.64 Å and 2 Si at 2.33 to 2.57 Å. Stiff modes rule the phonons' mean energy, so the Huang–Rhys factor is a lower bound. In our tests in GaN, this method's emission peaks were 0.15 to 0.9 eV too low.", "At a charge of +2 at least one starting structure didn't settle, or rearranged the whole cell, and is left out. At a charge of −2 or above, the vacancy's holes can bond the anions around it in many ways. So further starting structures brought those anions together, or moved one towards the empty site. The most promising new structures, if any, were also relaxed in r²SCAN, and count where it finds them clearly lower. A still lower one isn't ruled out. That near the valence-band top, and at so high a charge, (+2/0) may not lie in the gap at all, given the error of the correction for the cell's size. That near the conduction-band bottom, and at so high a charge, (0/−2) may not lie in the gap at all, given the error of the correction for the cell's size.", "With the Fermi level at the valence-band top, P on Si's site and a distant vacancy of P together cost 0.6 eV less, so there this vacancy may turn into such a pair.", "With the Fermi level at the valence-band top, the formation energy is 7.76 eV at a charge of −4. By these runs that charge is never stable, and in a larger cell the defect may not keep it.", "The size correction reaches 1.8 eV, so the energy at a charge of −3 is less sure. The level (+2/0) lies inside r²SCAN's own valence band, and would leave the gap if it moved with that edge to HSE06's. At a charge of 0 and +2 it has in effect become P on Si's site beside a vacancy of P. No barrier to that change was calculated, so a plain vacancy may persist, with other levels. Only the nearest neighbours are listed, so longer bonds may be left out.", "The remaining notes are on the crystal's structure and ground state.", "At its size, the gap in r²SCAN is typically 20 to 40% too narrow, by our tests, and can be under half the real one."]}, "run_times": {"this_property": ["Our DFT code, r²SCAN single point (18 atoms, 36 k-points): 16 s on 4 vCPUs (AMD EPYC).", "Our DFT code, HSE06 single point with band energies (18 atoms, 45 k-points, bands at 5 k-points): 11 min on 32 vCPUs (AMD EPYC).", "Our DFT code, r²SCAN single point with band energies (18 atoms, 60 k-points, bands at 4 k-points): 9 s on 16 vCPUs (AMD EPYC).", "Our DFT code, r²SCAN DFPT Γ-point phonons, permittivity and Born charges with their ground state (18 atoms, 80 k-points, further k-points of its own for the field's response): 3.5 min on 16 vCPUs (AMD EPYC).", "pydefect, finite-size charge corrections, 53 runs: 2 to 3 s each on 4 vCPUs, summing to 2.2 min.", "Its runs, timed or not, include those on the perfect crystal, and any on an element, but not those behind its hull of competing phases."]}}